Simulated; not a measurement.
{"formula": "Fe2O3", "space_group": "Cmcm", "property": "orbital make-up of the electronic states", "method": {"name": "r²SCAN+U (U = 2.5 eV on Fe), with Löwdin's projections of the states", "program": "our DFT code", "known_error": "In our tests on eleven compounds of Cr to Ni, VASP's U, which acts on other orbitals than our DFT code's, gave the d states 1 to 9 points more of the valence edge, in one made the lowest empty state another band's, and moved the d states' centre up by up to 0.4 eV and the anion's p down by up to 0.6 in the five where those were compared, while another choice of orbitals often changes a share by 10 to 60% of itself."}, "notes": ["Our DFT code projects the states on free atoms' orbitals, made orthogonal by Löwdin's method, and our own script averages over energy, so counts and shares are approximate.", "A shell's centre is the mean energy of the middle 80% of its filled states, over all its element's atoms, and its marks are the means around their 10% and 90% points. Its count includes its share of the bonds, so a formally empty shell has one too.", "What a shell has below the lowest energy that is counted, as in the 2s bands of N, O and F, is left out, so its count can be short.", "Energies are from the valence-band top, and states are counted down to −12 eV. A shell may have gaps between its marks, so its centre is a mean and needn't be a level. Weight in a distant band can pull a mark far out, and the centre too.", "The U lowers the filled states of the shell that it acts on and raises the empty ones, so these figures depend on its size.", "The shares of the highest filled and the lowest empty state are means over any states that are degenerate with them. Those within 0.3 eV can differ, since a flatter band nearby can outweigh that state.", "The rest of the states lies in shells that aren't named, such as most elements' outer s, or in no orbital, as between the atoms. Most metals' empty p shells aren't projected on, so their neighbours' counts and shares take in part of that weight.", "The remaining notes are on the crystal's structure and ground state.", "In our tests on oxides, the gap in r²SCAN with a U missed measured ones by 0.5 eV on average, and was about as often too wide as too narrow.", "r²SCAN+U can choose the wrong magnetic order, or give one to a crystal that really has none."], "values": {"filled_shells": {"Fe 3d": {"electrons_per_atom": 5.7, "centre_eV": -6.03, "lower_mark_eV": -7.5, "upper_mark_eV": -2.1}, "O 2p": {"electrons_per_atom": 5.2, "centre_eV": -3.26, "lower_mark_eV": -6.6, "upper_mark_eV": -0.9}}, "shares_within_0.3_eV_of_the_valence_band_top_percent": {"O 2p": 73, "Fe 3d": 24, "the rest": 2}, "shares_within_0.3_eV_of_the_conduction_band_bottom_percent": {"Fe 3d": 90, "O 2p": 7, "the rest": 3}, "shares_of_the_highest_filled_state_percent": {"O 2p": 77, "Fe 3d": 21, "the rest": 2}, "shares_of_the_lowest_empty_state_percent": {"Fe 3d": 88, "O 2p": 6, "the rest": 7}}, "structure": {"cell": {"a": 2.816, "b": 9.438, "c": 7.19}, "sites": [["Fe", "4a", 0, 0, 0], ["Fe", "4c", 0, 0.2461, 0.25], ["O", "4c", 0, 0.8963, 0.25], ["O", "8f", 0, 0.3616, 0.5761]], "relaxed_in": "r²SCAN+U (U = 2.5 eV on Fe)", "starting_structure": "a calculated one from the Materials Project"}, "ground_state": {"method": "r²SCAN+U", "program": "our DFT code", "energy_above_hull_meV_per_atom": 176, "magnetic_order": "ferrimagnetic"}, "notes_on_the_results": {"notes": ["The remaining notes are on the crystal's structure and ground state.", "The crystal lies 176 meV per atom above another structure of this formula, a measured one (COD 2101167) in space group R-3c.", "Its opposed Fe moments are equal, as in an antiferromagnet, and it counts as ferrimagnetic only because no symmetry relates their sites."]}, "run_times": {"this_property": ["Our DFT code, r²SCAN+U single point with density of states (10 atoms, 324 k-points, 3,528-point k-mesh for the density of states, spin-polarised): 32 s on 16 vCPUs (AMD EPYC)."]}}